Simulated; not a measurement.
{"formula": "SrAu2F8", "space_group": "I422", "property": "electric field gradients and quadrupole couplings", "method": {"name": "r²SCAN", "program": "dft", "known_error": "These runs use's own PAW data, which differ from the ground state's."}, "notes": ["The gradients are for atoms at rest. Vzz is the tensor's principal value of largest size. A coupling is the size of eQVzz/h, for the isotope's tabulated quadrupole moment Q (Stone, IAEA, INDC(NDS)-0833, 2021).", "Spin–orbit coupling is left out, which can move the gradients at and beside Au. In our tests it moved some heavy elements' by next to nothing, and Bi's in Bi₂Se₃ by over half.", "The remaining notes are on the crystal's structure and ground state.", "In our tests on compounds of Rh, Ir, Pd, Pt or Au with oxygen or a halogen, the gap in r²SCAN was typically 30 to 50% narrower than HSE06's, which may itself be too wide."], "caution": "The crystal's structure or ground state is in some doubt; see the notes after the results.", "structure": {"cell": {"a": 5.729, "c": 11.086}, "sites": [["Sr", "2a", 0, 0, 0], ["Au", "4d", 0, 0.5, 0.25], ["F", "16k", 0.164, 0.3244, 0.8726]], "relaxed_in": "r²SCAN", "starting_structure": "a calculated one, made by putting other elements into a structure from the Materials Project or the Crystallography Open Database and relaxing it with the learned potential PET-OMat"}, "values": {"sites": {"Sr": {"Vzz_1e21_V_per_m2": 1.13, "asymmetry": 0.0, "isotope": "87Sr", "quadrupole_coupling_size_MHz": 8.31, "highest_NQR_line_MHz": 1.39}, "Au": {"Vzz_1e21_V_per_m2": -22.7, "asymmetry": 0.03, "Vzz_axis": "at right angles to c", "isotope": "197Au", "quadrupole_coupling_size_MHz": 300, "highest_NQR_line_MHz": 150}, "F": {"Vzz_1e21_V_per_m2": 22.1, "asymmetry": 0.05}}}, "ground_state": {"method": "r²SCAN", "program": "dft", "energy_above_hull_meV_per_atom": 7, "magnetic_order": "none"}, "notes_on_the_results": {"notes": ["Among the atoms of Au, Vzz lies along 2 different directions.", "By Löwdin's projections in the DFT code, Au's d orbitals hold 8.82 electrons, and dxy + dx²−y² − (dxz + dyz)/2 − dz² is −0.92, with z along the axis of Vzz. These counts move charge from anions to cations, so they compare only between sites with like neighbours, and to about 0.03 electron. A positive imbalance makes Vzz more positive, but uneven p orbitals, which aren't counted, often outweigh it.", "The gradient at Au is less sure than the known error says. Those of linear gold(I) were 11 to 38% too small, and those of square-planar gold(III) up to 1.9 mm/s off, most of all where the measured one is near zero.", "The remaining notes are on the crystal's structure and ground state.", "The crystal lies 7 meV per atom above another structure of this formula, one built by analogy with a form of BaAu₂F₈, in space group I-4."]}, "run_times": {"this_property": ["r²SCAN single point with electric field gradients (11 atoms, 200 k-points): 22 s on 4 vCPUs (Intel Xeon).", "r²SCAN single point (11 atoms, 200 k-points): 14 s on 4 vCPUs (AMD EPYC).", "Together these used 2.4 vCPU-minutes."]}}